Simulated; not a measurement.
{"material": "TaS₂ on Ge(110)", "family": "metallic compounds on silicon and germanium", "design": {"semiconductor": "Ge", "face": "(110)", "contact": "TaS2"}, "name": "TaS₂ on Ge(110)", "semiconductor": "Ge", "semiconductor_face": "(110)", "contact": "TaS2", "contact_structure": "relaxed from COD 9007815", "contact_space_group": "P6_3/mmc", "spin": "none, so any magnetic order is left out", "terminating_element": null, "segregated_element": null, "method": "Periodic cells of alternating semiconductor and contact, each with two interfaces and its own orientation of the contact, which takes the strain. The learned potential PET-MAD chose each cell's endings and arrangement. Our DFT code then relaxed all but the semiconductor's middle in r²SCAN (PAW, 480 eV). A barrier joins r²SCAN's Fermi level to the bulk's HSE06 band edges through the electrostatic potential in that middle, with spin–orbit coupling in the valence edge. It and the interface energy are means of the cell's two interfaces. The interface energy is against the bulk semiconductor and the strained contact, whose strain energy is the learned potential's, at the chemical potentials given, which are in the middle of any range that is left free, and against the pure element for any added atoms. That with no reservoir has each cell at the potentials that favour it least, of those that the two crystals allow. A relaxation has settled once its forces are under 0.12 eV/Å and the next step promises under 0.03 eV, or once they are under 0.35 eV/Å and two steps have gained under 0.03 eV.", "check_against_measurements": {"summary": "This method failed its comparison with measurements on such contacts. Against published barriers of 12 compound contacts on Si and Ge, half of them sputtered nitrides and most with one reading, it was 0.30 eV off (root mean square). The difference between two contacts was 0.36 eV off, which is worse than the 0.26 eV of predicting none, and had the right sign in only 7 of 18 pairs that differ by 0.2 eV or more. Three of the nitrides, including the worst miss, had an amorphous layer at the interface, which the calculation lacks, but it fails without them too. SiGe and interface energies are unchecked. So these values are this method's, and aren't known to be a real contact's.", "properties": {}}, "known_limit": "In the comparison with measurements, six of the seven contacts on Ge whose electron barriers were calculated under 0.35 eV measure 0.49 to 0.60 eV. So a low calculated electron barrier on Ge, or a high one for holes, is probably not a real contact's.", "notes": ["every interface is clean and at 0 K; the search lets the outer 3 to 4 Å of each crystal mix, which for a reactive metal can take up most or all of the contact, as that may be only 11 Å thick", "the search is short and can miss the lowest arrangement, and the barriers have no image lowering or band bending", "the k-mesh is shifted to leave out the zone's centre, so states at a band's very edge aren't sampled; a negative barrier means that the Fermi level lies in the band, and its size is rough", "VASP supplied the band edges' small steps from the k-mesh to the true extrema, and the spin–orbit shift"], "caution": "Some of these results are doubtful; see the notes after them.", "electron_barrier_eV": 0.34, "hole_barrier_eV": 0.32, "hse06_band_gap_eV": 0.65, "interface_energy_J_per_m2": 0.71, "interface_energy_with_no_reservoir_J_per_m2": 0.73, "values_are": "means over the cells", "cells_without_a_result": 0, "barrier_standard_error_eV": 0.23, "barrier_standard_error_is": "from these cells' scatter", "chemical_potentials_against_the_elements_eV": {"Ge": 0.0, "Ta": -1.79, "S": -0.89}, "cells": [{"contact_face": "(0001)", "contact_strains_percent": [0.2, -1.8], "area_angstrom2": 113.9, "formula": "Ge131S97Ta48", "electron_barrier_eV": 0.79, "hole_barrier_eV": -0.14, "interface_energy_J_per_m2": 0.62, "k_mesh": [4, 2, 1], "largest_force_eV_per_angstrom": 0.093, "relaxation_settled": true, "thickest_mixed_layer_angstrom": 0.5, "contact_atoms": 145, "contact_atoms_over_3.6_angstrom_from_the_semiconductors": 127, "structure_from_the_learned_potential": {"lattice_angstrom": [[-8.027, 5.676, 0.0], [-4.013, -11.351, 0.0], [-0.616, -3.891, 51.727]], "species": ["S", "S", "S", "S", "S", "S", "S", "S", "S", "S", "S", "S", "Ta", "Ta", "Ta", "Ta", "Ta", "Ta", "Ta", "Ta", "Ta", "Ta", "Ta", "Ta", "S", "S", "S", "S", "S", "S", "S", "S", "S", "S", "S", "S", "Ge", "Ge", "Ge", "Ge", "Ge", "Ge", "Ge", "Ge", "Ge", "Ge", "Ge", "Ge", "Ge", "Ge", "Ge", "Ge", "Ge", "Ge", "Ge", "Ge", "Ge", "Ge", "Ge", "Ge", "Ge", "Ge", "Ge", "Ge", "Ge", "Ge", "Ge", "Ge", "Ge", "Ge", "Ge", "Ge", "Ge", "Ge", "Ge", "Ge", "Ge", "Ge", "Ge", "Ge", "Ge", "Ge", "Ge", "Ge", "Ge", "Ge", "Ge", "Ge", "Ge", "Ge", "Ge", "Ge", "Ge", "Ge", "Ge", "Ge", "Ge", "Ge", "Ge", "Ge", "Ge", "Ge", "Ge", "Ge", "Ge", "Ge", "Ge", "Ge", "Ge", "Ge", "Ge", "Ge", "Ge", "Ge", "Ge", "Ge", "Ge", "Ge", "Ge", "Ge", "Ge", "Ge", "Ge", "Ge", "Ge", "Ge", "Ge", "Ge", "Ge", "Ge", "Ge", "Ge", "Ge", "Ge", "Ge", "Ge", "Ge", "Ge", "Ge", "Ge", "Ge", "Ge", "Ge", "Ge", "Ge", "Ge", "Ge", "Ge", "Ge", "Ge", "Ge", "Ge", "Ge", "Ge", "Ge", "Ge", "Ge", "Ge", "Ge", "Ge", "Ge", "S", "Ge", "Ge", "Ge", "Ge", "Ge", "Ge", "S", "S", "S", "S", "S", "S", "S", "S", "S", "S", "S", "S", "Ta", "Ta", "Ta", "Ta", "Ta", "Ta", "Ta", "Ta", "Ta", "Ta", "Ta", "Ta", "S", "S", "S", "S", "S", "S", "S", "S", "S", "S", "S", "S", "S", "S", "S", "S", "S", "S", "S", "S", "S", "S", "S", "S", "Ta", "Ta", "Ta", "Ta", "Ta", "Ta", "Ta", "Ta", "Ta", "Ta", "Ta", "Ta", "S", "S", "S", "S", "S", "S", "S", "S", "S", "S", "S", "S", "S", "S", "S", "S", "S", "S", "S", "S", "S", "S", "S", "S", "Ta", "Ta", "Ta", "Ta", "Ta", "Ta", "Ta", "Ta", "Ta", "Ta", "Ta", "Ta", "S", "S", "S", "S", "S", "S", "S", "S", "S", "S", "S", "S"], "cartesian_positions_angstrom": [[-9.973, -6.253, -16.944], [-4.648, -10.067, -16.931], [-9.601, -2.922, -16.916], [-6.908, -4.788, -16.919], [-4.266, -6.662, -16.905], [-9.278, 0.414, -16.891], [-7.268, -8.147, -16.866], [-3.939, -3.368, -16.853], [-3.615, -0.11, -16.83], [-6.273, 1.764, -16.813], [-6.578, -1.503, -16.8], [-0.957, -1.994, -16.794], [-3.54, -8.482, -15.447], [-8.816, -4.727, -15.404], [-6.178, -6.517, -15.366], [-5.17, 3.412, -15.368], [-8.521, -1.315, -15.349], [-7.815, 5.284, -15.338], [-3.13, -5.094, -15.327], [-2.481, 1.448, -15.303], [-8.187, 1.928, -15.286], [-5.817, -3.278, -15.277], [-2.874, -1.834, -15.245], [-5.459, 0.043, -15.233], [-9.661, -2.976, -13.936], [-4.243, -6.734, -13.863], [-7.272, -8.083, -13.806], [-9.934, -6.223, -13.789], [-4.574, -10.003, -13.787], [-6.967, -4.838, -13.767], [-6.242, 1.842, -13.76], [-0.893, -1.965, -13.743], [-9.289, 0.37, -13.733], [-6.68, -1.553, -13.7], [-3.941, -3.428, -13.702], [-3.574, -0.073, -13.692], [-9.834, -2.597, -11.675], [-4.204, -7.395, -11.612], [-6.07, 2.691, -11.597], [-7.625, -7.964, -11.475], [-8.451, 3.555, -11.455], [-7.38, -2.017, -11.445], [-3.95, -5.312, -10.31], [-1.744, -4.043, -10.208], [-10.035, -4.518, -10.175], [-0.241, 0.042, -10.173], [-6.127, -3.99, -10.18], [-4.009, -0.381, -10.288], [-7.88, -5.795, -10.122], [-2.357, 1.489, -10.076], [-7.943, -0.079, -9.947], [-5.873, 1.127, -9.769], [-3.99, -6.94, -8.186], [-10.092, -2.934, -8.13], [-8.059, 4.327, -8.067], [-1.975, -2.855, -8.027], [-5.984, -8.485, -8.042], [-7.991, -7.083, -8.009], [-6.011, -2.831, -7.996], [-6.015, 2.863, -8.014], [-3.98, -1.415, -8.041], [-8.077, -1.498, -7.964], [-6.02, -4.257, -6.02], [-6.02, 1.419, -6.02], [-2.007, -4.257, -6.02], [-2.007, 1.419, -6.02], [-10.033, -4.257, -6.02], [-4.013, 0.0, -6.02], [-8.027, -5.676, -6.02], [0.0, 0.0, -6.02], [-4.013, -5.676, -6.02], [-8.027, 0.0, -6.02], [-4.013, -1.419, -4.013], [-8.027, -7.095, -4.013], [-8.027, 4.257, -4.013], [-4.013, -7.095, -4.013], [-8.027, -1.419, -4.013], [-6.02, -8.514, -4.013], [-6.02, -2.838, -4.013], [-10.033, -2.838, -4.013], [-2.007, -2.838, -4.013], [-6.02, 2.838, -4.013], [-2.007, 1.419, -2.007], [-6.02, -4.257, -2.007], [-10.033, -4.257, -2.007], [-2.007, -4.257, -2.007], [-6.02, 1.419, -2.007], [-4.013, -5.676, -2.007], [-4.013, 0.0, -2.007], [-8.027, 0.0, -2.007], [0.0, 0.0, -2.007], [-8.027, -5.676, -2.007], [-4.013, -7.095, 0.0], [-4.013, -1.419, 0.0], [-8.027, -1.419, 0.0], [-8.027, 4.257, 0.0], [-8.027, -7.095, 0.0], [-2.007, -2.838, 0.0], [-6.02, -8.514, 0.0], [-6.02, 2.838, 0.0], [-10.033, -2.838, 0.0], [-6.02, -2.838, 0.0], [-2.007, -4.257, 2.007], [-2.007, 1.419, 2.007], [-6.02, 1.419, 2.007], [-10.033, -4.257, 2.007], [-6.02, -4.257, 2.007], [0.0, 0.0, 2.007], [-4.013, -5.676, 2.007], [-8.027, -5.676, 2.007], [-8.027, 0.0, 2.007], [-4.013, 0.0, 2.007], [-8.027, 4.257, 4.013], [-4.013, -7.095, 4.013], [-8.027, -7.095, 4.013], [-8.027, -1.419, 4.013], [-4.013, -1.419, 4.013], [-10.033, -2.838, 4.013], [-2.007, -2.838, 4.013], [-6.02, -2.838, 4.013], [-6.02, 2.838, 4.013], [-6.02, -8.514, 4.013], [-10.033, -4.257, 6.02], [-2.007, -4.257, 6.02], [-6.02, -4.257, 6.02], [-6.02, 1.419, 6.02], [-2.007, 1.419, 6.02], [-8.027, 0.0, 6.02], [0.0, 0.0, 6.02], [-4.013, 0.0, 6.02], [-8.027, -5.676, 6.02], [-4.013, -5.676, 6.02], [-8.034, -7.103, 7.981], [-4.018, -7.1, 7.999], [-10.037, -2.819, 8.001], [-6.004, -2.797, 8.008], [-8.032, -1.409, 8.035], [-6.054, 2.843, 8.018], [-6.023, -8.517, 8.03], [-8.072, 4.244, 8.052], [-3.963, -1.434, 8.054], [-1.996, -2.948, 8.175], [-8.014, -5.598, 9.895], [-5.953, -4.225, 9.988], [-3.984, -5.69, 9.99], [-6.083, 1.377, 9.994], [-10.067, -4.184, 10.027], [-3.988, 0.058, 10.025], [-0.033, 0.046, 10.036], [-6.031, -9.818, 10.128], [-8.063, -0.137, 10.144], [-1.995, -4.251, 10.397], [-7.951, -7.138, 11.782], [-5.968, 2.87, 11.96], [-4.316, -7.073, 12.011], [-10.252, -2.792, 12.121], [-7.984, -1.748, 12.147], [-5.774, -3.026, 12.172], [-7.778, 4.599, 12.239], [-4.218, -0.993, 12.262], [-6.132, -8.717, 12.401], [-8.213, -5.4, 13.207], [-2.071, -4.095, 13.309], [-1.969, -1.599, 13.331], [-10.425, -4.946, 13.372], [-4.511, -4.969, 13.421], [-5.496, 0.921, 13.432], [-7.887, 0.181, 13.64], [-1.956, -0.857, 15.639], [-5.613, -8.82, 15.656], [-4.723, 1.109, 15.686], [-5.243, -5.455, 15.693], [-10.914, -5.032, 15.702], [-4.974, -2.195, 15.716], [-7.321, 2.946, 15.721], [-10.626, -1.714, 15.737], [-8.323, -6.973, 15.765], [-7.978, -3.596, 15.776], [-2.261, -4.111, 15.845], [-7.706, -0.323, 15.879], [-2.717, 0.964, 17.161], [-8.076, 4.702, 17.223], [-6.412, -7.125, 17.234], [-3.752, -8.954, 17.244], [-6.078, -3.749, 17.299], [-5.426, 2.859, 17.301], [-3.094, -2.35, 17.3], [-9.032, -5.215, 17.314], [-5.723, -0.491, 17.312], [-3.394, -5.7, 17.333], [-8.792, -1.934, 17.38], [-8.411, 1.466, 17.402], [-1.946, -0.749, 18.75], [-10.998, -5.053, 18.763], [-4.582, 1.105, 18.777], [-5.654, -8.859, 18.782], [-5.327, -5.543, 18.799], [-8.277, -6.961, 18.863], [-4.964, -2.211, 18.871], [-7.294, 3.054, 18.878], [-7.626, -0.329, 18.883], [-2.672, -7.447, 18.889], [-2.321, -4.085, 18.891], [-7.958, -3.66, 18.901], [-4.879, -10.598, 22.096], [-7.554, -8.706, 22.098], [-3.875, -0.664, 22.095], [-4.212, -3.977, 22.098], [-4.546, -7.287, 22.098], [-10.23, -6.811, 22.098], [-6.55, 1.227, 22.095], [-6.886, -2.084, 22.099], [-7.219, -5.395, 22.101], [-1.201, -2.555, 22.095], [-9.562, -0.192, 22.097], [-9.896, -3.504, 22.098], [-2.765, 0.907, 23.658], [-5.442, 2.799, 23.658], [-5.776, -0.512, 23.658], [-6.111, -3.822, 23.661], [-6.446, -7.134, 23.66], [-8.117, 4.691, 23.658], [-8.452, 1.38, 23.657], [-8.786, -1.931, 23.659], [-9.12, -5.242, 23.66], [-3.101, -2.404, 23.658], [-3.435, -5.715, 23.659], [-3.77, -9.026, 23.658], [-4.879, -10.597, 25.218], [-7.555, -8.706, 25.219], [-3.875, -0.664, 25.217], [-4.209, -3.975, 25.219], [-4.544, -7.286, 25.219], [-10.23, -6.813, 25.219], [-6.552, 1.228, 25.217], [-6.886, -2.082, 25.22], [-7.22, -5.394, 25.221], [-1.2, -2.556, 25.217], [-9.561, -0.19, 25.218], [-9.896, -3.502, 25.219], [-1.969, -0.795, 28.468], [-4.645, 1.097, 28.468], [-4.978, -2.212, 28.47], [-5.313, -5.523, 28.467], [-5.647, -8.834, 28.466], [-7.32, 2.989, 28.468], [-7.654, -0.321, 28.469], [-7.988, -3.632, 28.468], [-8.323, -6.942, 28.467], [-2.303, -4.104, 28.469], [-2.637, -7.415, 28.467], [-10.998, -5.051, 28.466], [-2.745, 0.944, 30.028], [-5.42, 2.836, 30.029], [-5.756, -0.475, 30.031], [-6.089, -3.786, 30.03], [-6.424, -7.097, 30.028], [-8.096, 4.728, 30.028], [-8.43, 1.416, 30.031], [-8.765, -1.895, 30.03], [-9.099, -5.204, 30.029], [-3.08, -2.367, 30.032], [-3.414, -5.678, 30.029], [-3.747, -8.988, 30.028], [-1.967, -0.794, 31.59], [-4.641, 1.096, 31.591], [-4.978, -2.214, 31.593], [-5.312, -5.525, 31.59], [-5.645, -8.836, 31.588], [-7.318, 2.99, 31.59], [-7.654, -0.324, 31.592], [-7.986, -3.633, 31.591], [-8.321, -6.942, 31.589], [-2.303, -4.108, 31.591], [-2.636, -7.416, 31.59], [-10.997, -5.052, 31.589]]}, "structure_relaxed_in_r2scan": {"lattice_angstrom": [[-8.027, 5.676, 0.0], [-4.013, -11.351, 0.0], [-0.614, -3.889, 51.618]], "species": ["S", "S", "S", "S", "S", "S", "S", "S", "S", "S", "S", "S", "Ta", "Ta", "Ta", "Ta", "Ta", "Ta", "Ta", "Ta", "Ta", "Ta", "Ta", "Ta", "S", "S", "S", "S", "S", "S", "S", "S", "S", "S", "S", "S", "Ge", "Ge", "Ge", "Ge", "Ge", "Ge", "Ge", "Ge", "Ge", "Ge", "Ge", "Ge", "Ge", "Ge", "Ge", "Ge", "Ge", "Ge", "Ge", "Ge", "Ge", "Ge", "Ge", "Ge", "Ge", "Ge", "Ge", "Ge", "Ge", "Ge", "Ge", "Ge", "Ge", "Ge", "Ge", "Ge", "Ge", "Ge", "Ge", "Ge", "Ge", "Ge", "Ge", "Ge", "Ge", "Ge", "Ge", "Ge", "Ge", "Ge", "Ge", "Ge", "Ge", "Ge", "Ge", "Ge", "Ge", "Ge", "Ge", "Ge", "Ge", "Ge", "Ge", "Ge", "Ge", "Ge", "Ge", "Ge", "Ge", "Ge", "Ge", "Ge", "Ge", "Ge", "Ge", "Ge", "Ge", "Ge", "Ge", "Ge", "Ge", "Ge", "Ge", "Ge", "Ge", "Ge", "Ge", "Ge", "Ge", "Ge", "Ge", "Ge", "Ge", "Ge", "Ge", "Ge", "Ge", "Ge", "Ge", "Ge", "Ge", "Ge", "Ge", "Ge", "Ge", "Ge", "Ge", "Ge", "Ge", "Ge", "Ge", "Ge", "Ge", "Ge", "Ge", "Ge", "Ge", "Ge", "Ge", "Ge", "Ge", "Ge", "Ge", "Ge", "Ge", "S", "Ge", "Ge", "Ge", "Ge", "Ge", "Ge", "S", "S", "S", "S", "S", "S", "S", "S", "S", "S", "S", "S", "Ta", "Ta", "Ta", "Ta", "Ta", "Ta", "Ta", "Ta", "Ta", "Ta", "Ta", "Ta", "S", "S", "S", "S", "S", "S", "S", "S", "S", "S", "S", "S", "S", "S", "S", "S", "S", "S", "S", "S", "S", "S", "S", "S", "Ta", "Ta", "Ta", "Ta", "Ta", "Ta", "Ta", "Ta", "Ta", "Ta", "Ta", "Ta", "S", "S", "S", "S", "S", "S", "S", "S", "S", "S", "S", "S", "S", "S", "S", "S", "S", "S", "S", "S", "S", "S", "S", "S", "Ta", "Ta", "Ta", "Ta", "Ta", "Ta", "Ta", "Ta", "Ta", "Ta", "Ta", "Ta", "S", "S", "S", "S", "S", "S", "S", "S", "S", "S", "S", "S"], "cartesian_positions_angstrom": [[-9.988, -6.261, -16.943], [-4.659, -10.076, -16.936], [-9.6, -2.915, -16.872], [-6.918, -4.774, -16.894], [-4.264, -6.671, -16.866], [-9.296, 0.407, -16.885], [-7.271, -8.154, -16.85], [-3.934, -3.368, -16.86], [-3.626, -0.109, -16.815], [-6.271, 1.772, -16.769], [-6.592, -1.52, -16.798], [-0.955, -1.988, -16.759], [-3.567, -8.522, -15.444], [-8.839, -4.766, -15.396], [-6.212, -6.519, -15.358], [-5.153, 3.455, -15.349], [-8.5, -1.278, -15.343], [-7.813, 5.302, -15.33], [-3.148, -5.058, -15.314], [-2.473, 1.454, -15.303], [-8.212, 1.896, -15.277], [-5.776, -3.264, -15.263], [-2.894, -1.853, -15.236], [-5.484, 0.009, -15.234], [-9.665, -2.963, -13.929], [-4.251, -6.739, -13.86], [-7.275, -8.092, -13.763], [-9.953, -6.211, -13.755], [-4.591, -10.012, -13.759], [-6.974, -4.824, -13.76], [-6.256, 1.841, -13.755], [-0.903, -1.969, -13.726], [-9.31, 0.362, -13.706], [-6.676, -1.568, -13.66], [-3.942, -3.43, -13.653], [-3.583, -0.067, -13.692], [-9.813, -2.618, -11.66], [-4.192, -7.412, -11.604], [-6.091, 2.696, -11.582], [-7.642, -7.98, -11.421], [-8.477, 3.541, -11.43], [-7.376, -2.039, -11.398], [-3.947, -5.329, -10.309], [-1.744, -4.068, -10.18], [-10.046, -4.535, -10.171], [-0.252, 0.033, -10.148], [-6.127, -4.016, -10.14], [-4.032, -0.416, -10.306], [-7.888, -5.793, -10.1], [-2.386, 1.44, -10.027], [-7.925, -0.084, -9.921], [-5.872, 1.125, -9.771], [-3.989, -6.951, -8.169], [-10.095, -2.938, -8.123], [-8.051, 4.315, -8.046], [-1.968, -2.852, -8.014], [-5.984, -8.483, -8.042], [-7.991, -7.089, -8.001], [-6.007, -2.819, -7.989], [-6.013, 2.866, -8.019], [-3.966, -1.409, -8.045], [-8.084, -1.511, -7.953], [-6.02, -4.257, -6.02], [-6.02, 1.419, -6.02], [-2.007, -4.257, -6.02], [-2.007, 1.419, -6.02], [-10.033, -4.257, -6.02], [-4.013, 0.0, -6.02], [-8.027, -5.676, -6.02], [0.0, 0.0, -6.02], [-4.013, -5.676, -6.02], [-8.027, 0.0, -6.02], [-4.013, -1.419, -4.013], [-8.027, -7.095, -4.013], [-8.027, 4.257, -4.013], [-4.013, -7.095, -4.013], [-8.027, -1.419, -4.013], [-6.02, -8.514, -4.013], [-6.02, -2.838, -4.013], [-10.033, -2.838, -4.013], [-2.007, -2.838, -4.013], [-6.02, 2.838, -4.013], [-2.007, 1.419, -2.007], [-6.02, -4.257, -2.007], [-10.033, -4.257, -2.007], [-2.007, -4.257, -2.007], [-6.02, 1.419, -2.007], [-4.013, -5.676, -2.007], [-4.013, 0.0, -2.007], [-8.027, 0.0, -2.007], [0.0, 0.0, -2.007], [-8.027, -5.676, -2.007], [-4.013, -7.095, 0.0], [-4.013, -1.419, 0.0], [-8.027, -1.419, 0.0], [-8.027, 4.257, 0.0], [-8.027, -7.095, 0.0], [-2.007, -2.838, 0.0], [-6.02, -8.514, 0.0], [-6.02, 2.838, 0.0], [-10.033, -2.838, 0.0], [-6.02, -2.838, 0.0], [-2.007, -4.257, 2.007], [-2.007, 1.419, 2.007], [-6.02, 1.419, 2.007], [-10.033, -4.257, 2.007], [-6.02, -4.257, 2.007], [0.0, 0.0, 2.007], [-4.013, -5.676, 2.007], [-8.027, -5.676, 2.007], [-8.027, 0.0, 2.007], [-4.013, 0.0, 2.007], [-8.027, 4.257, 4.013], [-4.013, -7.095, 4.013], [-8.027, -7.095, 4.013], [-8.027, -1.419, 4.013], [-4.013, -1.419, 4.013], [-10.033, -2.838, 4.013], [-2.007, -2.838, 4.013], [-6.02, -2.838, 4.013], [-6.02, 2.838, 4.013], [-6.02, -8.514, 4.013], [-10.033, -4.257, 6.02], [-2.007, -4.257, 6.02], [-6.02, -4.257, 6.02], [-6.02, 1.419, 6.02], [-2.007, 1.419, 6.02], [-8.027, 0.0, 6.02], [0.0, 0.0, 6.02], [-4.013, 0.0, 6.02], [-8.027, -5.676, 6.02], [-4.013, -5.676, 6.02], [-8.025, -7.102, 7.982], [-4.021, -7.104, 7.992], [-10.039, -2.817, 7.992], [-6.005, -2.802, 8.007], [-8.028, -1.418, 8.025], [-6.05, 2.851, 8.017], [-6.02, -8.526, 8.033], [-8.07, 4.245, 8.052], [-3.974, -1.43, 8.06], [-1.998, -2.934, 8.18], [-8.017, -5.594, 9.902], [-5.955, -4.227, 9.989], [-4.005, -5.718, 9.994], [-6.084, 1.378, 9.995], [-10.063, -4.197, 10.004], [-3.992, 0.063, 10.026], [-0.03, 0.048, 10.023], [-6.028, -9.818, 10.128], [-8.049, -0.145, 10.128], [-2.002, -4.308, 10.379], [-7.956, -7.129, 11.78], [-5.966, 2.888, 11.958], [-4.335, -7.099, 12.013], [-10.253, -2.793, 12.087], [-7.989, -1.746, 12.144], [-5.771, -3.008, 12.161], [-7.773, 4.615, 12.243], [-4.222, -0.977, 12.273], [-6.156, -8.748, 12.406], [-8.228, -5.347, 13.162], [-2.075, -4.067, 13.209], [-1.969, -1.58, 13.316], [-10.429, -4.932, 13.356], [-4.499, -4.974, 13.385], [-5.508, 0.938, 13.428], [-7.904, 0.197, 13.618], [-1.943, -0.86, 15.614], [-5.604, -8.819, 15.641], [-4.716, 1.106, 15.664], [-5.245, -5.448, 15.661], [-10.928, -5.036, 15.693], [-4.968, -2.213, 15.694], [-7.313, 2.957, 15.713], [-10.619, -1.722, 15.734], [-8.308, -6.964, 15.734], [-7.987, -3.604, 15.751], [-2.261, -4.117, 15.841], [-7.717, -0.316, 15.861], [-2.711, 0.961, 17.152], [-8.065, 4.707, 17.224], [-6.396, -7.122, 17.226], [-3.754, -8.956, 17.247], [-6.099, -3.732, 17.279], [-5.42, 2.888, 17.289], [-3.085, -2.334, 17.295], [-9.048, -5.222, 17.302], [-5.709, -0.524, 17.29], [-3.399, -5.716, 17.332], [-8.771, -1.953, 17.374], [-8.414, 1.5, 17.405], [-1.946, -0.744, 18.739], [-10.995, -5.048, 18.762], [-4.598, 1.105, 18.738], [-5.66, -8.863, 18.774], [-5.329, -5.526, 18.775], [-8.263, -6.955, 18.841], [-4.961, -2.217, 18.857], [-7.283, 3.06, 18.878], [-7.631, -0.314, 18.847], [-2.657, -7.443, 18.881], [-2.326, -4.087, 18.878], [-7.96, -3.669, 18.889], [-4.884, -10.594, 22.082], [-7.559, -8.702, 22.086], [-3.88, -0.661, 22.082], [-4.218, -3.974, 22.086], [-4.551, -7.283, 22.086], [-10.234, -6.808, 22.087], [-6.555, 1.23, 22.083], [-6.891, -2.081, 22.087], [-7.223, -5.392, 22.09], [-1.206, -2.552, 22.083], [-9.567, -0.19, 22.085], [-9.901, -3.501, 22.087], [-2.773, 0.906, 23.642], [-5.447, 2.798, 23.642], [-5.782, -0.514, 23.642], [-6.119, -3.823, 23.648], [-6.453, -7.137, 23.646], [-8.123, 4.691, 23.642], [-8.458, 1.379, 23.639], [-8.792, -1.934, 23.644], [-9.125, -5.242, 23.647], [-3.109, -2.406, 23.641], [-3.442, -5.717, 23.643], [-3.777, -9.028, 23.642], [-4.884, -10.594, 25.199], [-7.56, -8.704, 25.201], [-3.88, -0.662, 25.197], [-4.214, -3.972, 25.2], [-4.548, -7.284, 25.2], [-10.236, -6.811, 25.2], [-6.557, 1.23, 25.196], [-6.891, -2.078, 25.201], [-7.224, -5.392, 25.204], [-1.206, -2.554, 25.196], [-9.565, -0.188, 25.197], [-9.902, -3.499, 25.201], [-1.968, -0.798, 28.459], [-4.644, 1.094, 28.461], [-4.978, -2.215, 28.462], [-5.313, -5.524, 28.458], [-5.646, -8.838, 28.456], [-7.318, 2.986, 28.46], [-7.653, -0.324, 28.463], [-7.986, -3.633, 28.461], [-8.323, -6.945, 28.459], [-2.302, -4.107, 28.46], [-2.634, -7.417, 28.458], [-10.997, -5.054, 28.458], [-2.74, 0.948, 30.013], [-5.415, 2.838, 30.015], [-5.751, -0.472, 30.02], [-6.085, -3.782, 30.018], [-6.418, -7.095, 30.012], [-8.093, 4.731, 30.014], [-8.427, 1.419, 30.017], [-8.761, -1.892, 30.018], [-9.096, -5.2, 30.014], [-3.076, -2.364, 30.018], [-3.412, -5.676, 30.014], [-3.744, -8.984, 30.012], [-1.968, -0.796, 31.573], [-4.641, 1.095, 31.574], [-4.977, -2.216, 31.578], [-5.314, -5.527, 31.572], [-5.645, -8.837, 31.569], [-7.318, 2.988, 31.572], [-7.655, -0.325, 31.577], [-7.986, -3.636, 31.576], [-8.321, -6.944, 31.57], [-2.304, -4.11, 31.572], [-2.637, -7.418, 31.573], [-10.998, -5.053, 31.571]]}}, {"contact_face": "(0001)", "contact_strains_percent": [0.2, -1.8], "area_angstrom2": 113.9, "formula": "Ge130S96Ta48", "electron_barrier_eV": 0.09, "hole_barrier_eV": 0.57, "interface_energy_J_per_m2": 0.73, "k_mesh": [6, 2, 1], "largest_force_eV_per_angstrom": 0.088, "relaxation_settled": true, "thickest_mixed_layer_angstrom": 0.0, "contact_atoms": 144, "contact_atoms_over_3.6_angstrom_from_the_semiconductors": 120, "structure_from_the_learned_potential": {"lattice_angstrom": [[0.0, 5.676, 0.0], [-20.067, 0.0, 0.0], [-8.003, 1.975, 50.968]], "species": ["S", "S", "S", "S", "S", "S", "S", "S", "S", "S", "S", "S", "Ta", "Ta", "Ta", "Ta", "Ta", "Ta", "Ta", "Ta", "Ta", "Ta", "Ta", "Ta", "S", "S", "S", "S", "S", "S", "S", "S", "S", "S", "S", "S", "Ge", "Ge", "Ge", "Ge", "Ge", "Ge", "Ge", "Ge", "Ge", "Ge", "Ge", "Ge", "Ge", "Ge", "Ge", "Ge", "Ge", "Ge", "Ge", "Ge", "Ge", "Ge", "Ge", "Ge", "Ge", "Ge", "Ge", "Ge", "Ge", "Ge", "Ge", "Ge", "Ge", "Ge", "Ge", "Ge", "Ge", "Ge", "Ge", "Ge", "Ge", "Ge", "Ge", "Ge", "Ge", "Ge", "Ge", "Ge", "Ge", "Ge", "Ge", "Ge", "Ge", "Ge", "Ge", "Ge", "Ge", "Ge", "Ge", "Ge", "Ge", "Ge", "Ge", "Ge", "Ge", "Ge", "Ge", "Ge", "Ge", "Ge", "Ge", "Ge", "Ge", "Ge", "Ge", "Ge", "Ge", "Ge", "Ge", "Ge", "Ge", "Ge", "Ge", "Ge", "Ge", "Ge", "Ge", "Ge", "Ge", "Ge", "Ge", "Ge", "Ge", "Ge", "Ge", "Ge", "Ge", "Ge", "Ge", "Ge", "Ge", "Ge", "Ge", "Ge", "Ge", "Ge", "Ge", "Ge", "Ge", "Ge", "Ge", "Ge", "Ge", "Ge", "Ge", "Ge", "Ge", "Ge", "Ge", "Ge", "Ge", "Ge", "Ge", "Ge", "Ge", "Ge", "Ge", "Ge", "Ge", "Ge", "S", "S", "S", "S", "S", "S", "S", "S", "S", "S", "S", "S", "Ta", "Ta", "Ta", "Ta", "Ta", "Ta", "Ta", "Ta", "Ta", "Ta", "Ta", "Ta", "S", "S", "S", "S", "S", "S", "S", "S", "S", "S", "S", "S", "S", "S", "S", "S", "S", "S", "S", "S", "S", "S", "S", "S", "Ta", "Ta", "Ta", "Ta", "Ta", "Ta", "Ta", "Ta", "Ta", "Ta", "Ta", "Ta", "S", "S", "S", "S", "S", "S", "S", "S", "S", "S", "S", "S", "S", "S", "S", "S", "S", "S", "S", "S", "S", "S", "S", "S", "Ta", "Ta", "Ta", "Ta", "Ta", "Ta", "Ta", "Ta", "Ta", "Ta", "Ta", "Ta", "S", "S", "S", "S", "S", "S", "S", "S", "S", "S", "S", "S"], "cartesian_positions_angstrom": [[-4.01, 2.105, -17.798], [-5.763, 4.949, -17.724], [-2.259, 4.951, -17.72], [-7.469, 2.129, -17.556], [-0.554, 2.132, -17.549], [-9.116, 4.996, -17.374], [-18.976, 4.999, -17.367], [-10.753, 2.147, -17.234], [-17.342, 2.148, -17.229], [-12.397, 5.004, -17.148], [-15.699, 5.005, -17.145], [-14.047, 2.146, -17.122], [-4.011, 4.024, -16.274], [-5.653, 1.2, -16.196], [-2.367, 1.2, -16.19], [-7.31, 4.03, -16.023], [-0.713, 4.03, -16.015], [-8.961, 1.213, -15.814], [-19.129, 1.214, -15.805], [-10.644, 4.039, -15.7], [-17.446, 4.039, -15.694], [-14.045, 4.043, -15.595], [-12.336, 1.228, -15.593], [-15.752, 1.228, -15.59], [-4.011, 2.157, -14.68], [-5.565, 5.014, -14.622], [-2.458, 5.014, -14.618], [-7.113, 2.15, -14.445], [-0.908, 2.151, -14.436], [-8.819, 4.969, -14.288], [-19.268, 4.969, -14.279], [-10.522, 2.136, -14.143], [-17.561, 2.137, -14.138], [-12.289, 4.965, -14.092], [-15.796, 4.964, -14.089], [-14.041, 2.136, -14.041], [-4.008, 4.297, -12.501], [-6.12, 2.838, -12.284], [-1.896, 2.841, -12.276], [-8.119, 4.285, -12.092], [-19.957, 4.28, -12.084], [-10.091, 2.848, -11.947], [-17.982, 2.847, -11.942], [-12.063, 4.262, -11.88], [-16.008, 4.26, -11.877], [-14.035, 2.857, -11.839], [-4.012, 5.617, -10.266], [-6.022, 1.418, -10.198], [-2.001, 1.415, -10.196], [-8.036, 5.691, -10.065], [-20.052, 5.692, -10.065], [-10.037, 1.398, -9.983], [-18.048, 1.395, -9.98], [-12.04, 0.032, -9.933], [-16.045, 0.032, -9.933], [-14.042, 1.386, -9.916], [-4.012, 4.308, -8.117], [-5.98, 2.802, -8.1], [-2.043, 2.802, -8.101], [-7.977, 4.259, -8.048], [-0.046, 4.259, -8.048], [-9.994, 2.851, -8.01], [-18.096, 2.851, -8.01], [-14.044, 2.862, -7.98], [-12.017, 4.237, -7.988], [-16.071, 4.237, -7.988], [-14.047, 1.419, -6.02], [-10.033, 1.419, -6.02], [-6.02, 1.419, -6.02], [-2.007, 1.419, -6.02], [-18.06, 1.419, -6.02], [-12.04, 0.0, -6.02], [-8.027, 0.0, -6.02], [-4.013, 0.0, -6.02], [0.0, 0.0, -6.02], [-16.053, 0.0, -6.02], [-12.04, 4.257, -4.013], [-8.027, 4.257, -4.013], [-4.013, 4.257, -4.013], [0.0, 4.257, -4.013], [-16.053, 4.257, -4.013], [-10.033, 2.838, -4.013], [-6.02, 2.838, -4.013], [-2.007, 2.838, -4.013], [-18.06, 2.838, -4.013], [-14.047, 2.838, -4.013], [-10.033, 1.419, -2.007], [-6.02, 1.419, -2.007], [-2.007, 1.419, -2.007], [-18.06, 1.419, -2.007], [-14.047, 1.419, -2.007], [-8.027, 0.0, -2.007], [-4.013, 0.0, -2.007], [0.0, 0.0, -2.007], [-16.053, 0.0, -2.007], [-12.04, 0.0, -2.007], [-8.027, 4.257, 0.0], [-4.013, 4.257, 0.0], [0.0, 4.257, 0.0], [-16.053, 4.257, 0.0], [-12.04, 4.257, 0.0], [-6.02, 2.838, 0.0], [-2.007, 2.838, 0.0], [-18.06, 2.838, 0.0], [-14.047, 2.838, 0.0], [-10.033, 2.838, 0.0], [-6.02, 1.419, 2.007], [-2.007, 1.419, 2.007], [-18.06, 1.419, 2.007], [-14.047, 1.419, 2.007], [-10.033, 1.419, 2.007], [-4.013, 0.0, 2.007], [0.0, 0.0, 2.007], [-16.053, 0.0, 2.007], [-12.04, 0.0, 2.007], [-8.027, 0.0, 2.007], [-4.013, 4.257, 4.013], [0.0, 4.257, 4.013], [-16.053, 4.257, 4.013], [-12.04, 4.257, 4.013], [-8.027, 4.257, 4.013], [-2.007, 2.838, 4.013], [-18.06, 2.838, 4.013], [-14.047, 2.838, 4.013], [-10.033, 2.838, 4.013], [-6.02, 2.838, 4.013], [-2.007, 1.419, 6.02], [-18.06, 1.419, 6.02], [-14.047, 1.419, 6.02], [-10.033, 1.419, 6.02], [-6.02, 1.419, 6.02], [0.0, 0.0, 6.02], [-16.053, 0.0, 6.02], [-12.04, 0.0, 6.02], [-8.027, 0.0, 6.02], [-4.013, 0.0, 6.02], [-2.009, 2.867, 7.981], [-20.049, 4.242, 7.991], [-4.036, 4.243, 7.992], [-18.028, 2.851, 8.01], [-6.057, 2.852, 8.012], [-16.01, 4.254, 8.045], [-8.074, 4.257, 8.048], [-14.012, 2.796, 8.098], [-10.07, 2.795, 8.1], [-12.041, 4.294, 8.111], [-2.009, 1.398, 9.924], [-0.008, 0.043, 9.933], [-4.012, 0.045, 9.934], [-18.072, 1.404, 9.988], [-6.014, 1.406, 9.991], [-16.076, 5.685, 10.06], [-8.011, 5.688, 10.065], [-14.058, 1.394, 10.181], [-10.029, 1.398, 10.187], [-12.043, 5.595, 10.267], [-1.999, 2.859, 11.858], [-0.024, 4.26, 11.87], [-3.973, 4.261, 11.87], [-18.118, 2.846, 11.962], [-5.948, 2.851, 11.963], [-16.136, 4.271, 12.081], [-7.933, 4.272, 12.083], [-14.144, 2.808, 12.262], [-9.933, 2.816, 12.268], [-12.044, 4.252, 12.486], [-0.236, 5.007, 14.072], [-3.766, 5.007, 14.072], [-2.003, 2.178, 14.084], [-18.569, 2.177, 14.176], [-5.502, 2.178, 14.177], [-16.816, 5.007, 14.276], [-7.252, 5.007, 14.278], [-15.163, 2.168, 14.453], [-8.902, 2.168, 14.457], [-13.565, 5.007, 14.625], [-10.496, 5.007, 14.627], [-12.031, 2.146, 14.691], [-2.002, 0.235, 15.572], [-0.299, 3.101, 15.629], [-3.706, 3.102, 15.629], [-18.662, 0.244, 15.68], [-5.407, 0.245, 15.68], [-16.99, 3.113, 15.837], [-7.078, 3.114, 15.839], [-15.33, 0.275, 16.011], [-8.735, 0.277, 16.016], [-13.679, 3.131, 16.199], [-10.384, 3.133, 16.202], [-12.031, 0.289, 16.282], [-2.002, 2.137, 17.13], [-0.352, 4.998, 17.157], [-3.651, 4.998, 17.157], [-18.775, 2.142, 17.237], [-5.294, 2.142, 17.239], [-17.141, 5.003, 17.378], [-6.925, 5.003, 17.383], [-15.486, 2.181, 17.553], [-8.58, 2.182, 17.559], [-13.791, 5.044, 17.727], [-10.274, 5.045, 17.732], [-12.032, 2.224, 17.798], [-5.35, 4.09, 20.723], [-3.673, 1.25, 20.707], [-8.693, 4.097, 20.773], [-7.022, 1.255, 20.748], [-12.028, 4.108, 20.798], [-10.36, 1.267, 20.791], [-15.363, 4.098, 20.773], [-13.696, 1.267, 20.79], [-18.707, 4.09, 20.723], [-17.033, 1.255, 20.748], [-1.995, 4.087, 20.7], [-0.316, 1.25, 20.706], [-7.006, 3.154, 22.31], [-5.335, 0.314, 22.287], [-10.354, 3.161, 22.353], [-8.679, 0.319, 22.334], [-13.704, 3.161, 22.353], [-12.029, 0.326, 22.359], [-17.052, 3.154, 22.31], [-15.379, 0.32, 22.334], [-0.327, 3.15, 22.269], [-18.724, 0.314, 22.286], [-3.666, 3.15, 22.27], [-1.996, 0.312, 22.263], [-5.318, 4.093, 23.849], [-3.655, 1.255, 23.833], [-8.662, 4.095, 23.892], [-6.987, 1.256, 23.87], [-12.028, 4.098, 23.914], [-10.342, 1.258, 23.908], [-15.393, 4.095, 23.892], [-13.712, 1.259, 23.908], [-18.737, 4.094, 23.848], [-17.068, 1.256, 23.87], [-1.994, 4.093, 23.827], [-0.334, 1.256, 23.833], [-5.316, 2.182, 27.142], [-3.652, 5.019, 27.16], [-8.659, 2.182, 27.093], [-6.984, 5.02, 27.118], [-12.026, 2.18, 27.068], [-10.341, 5.019, 27.075], [-15.393, 2.182, 27.093], [-13.712, 5.019, 27.075], [-18.736, 2.181, 27.144], [-17.068, 5.02, 27.118], [-1.992, 2.181, 27.166], [-0.333, 5.019, 27.161], [-7.002, 3.122, 28.678], [-5.331, 0.285, 28.705], [-10.35, 3.116, 28.63], [-8.675, 0.282, 28.651], [-13.699, 3.116, 28.63], [-12.024, 0.277, 28.624], [-17.046, 3.122, 28.679], [-15.374, 0.282, 28.651], [-0.321, 3.124, 28.724], [-18.718, 0.286, 28.706], [-3.661, 3.124, 28.724], [-1.991, 0.286, 28.731], [-5.347, 2.189, 30.266], [-3.67, 5.028, 30.286], [-8.691, 2.183, 30.212], [-7.021, 5.025, 30.241], [-12.023, 2.174, 30.184], [-10.356, 5.014, 30.192], [-15.354, 2.183, 30.213], [-13.689, 5.014, 30.192], [-18.698, 2.19, 30.268], [-17.024, 5.025, 30.241], [-1.99, 2.191, 30.292], [-0.31, 5.028, 30.286]]}, "structure_relaxed_in_r2scan": {"lattice_angstrom": [[0.0, 5.676, 0.0], [-20.067, 0.0, 0.0], [-8.012, 1.984, 50.877]], "species": ["S", "S", "S", "S", "S", "S", "S", "S", "S", "S", "S", "S", "Ta", "Ta", "Ta", "Ta", "Ta", "Ta", "Ta", "Ta", "Ta", "Ta", "Ta", "Ta", "S", "S", "S", "S", "S", "S", "S", "S", "S", "S", "S", "S", "Ge", "Ge", "Ge", "Ge", "Ge", "Ge", "Ge", "Ge", "Ge", "Ge", "Ge", "Ge", "Ge", "Ge", "Ge", "Ge", "Ge", "Ge", "Ge", "Ge", "Ge", "Ge", "Ge", "Ge", "Ge", "Ge", "Ge", "Ge", "Ge", "Ge", "Ge", "Ge", "Ge", "Ge", "Ge", "Ge", "Ge", "Ge", "Ge", "Ge", "Ge", "Ge", "Ge", "Ge", "Ge", "Ge", "Ge", "Ge", "Ge", "Ge", "Ge", "Ge", "Ge", "Ge", "Ge", "Ge", "Ge", "Ge", "Ge", "Ge", "Ge", "Ge", "Ge", "Ge", "Ge", "Ge", "Ge", "Ge", "Ge", "Ge", "Ge", "Ge", "Ge", "Ge", "Ge", "Ge", "Ge", "Ge", "Ge", "Ge", "Ge", "Ge", "Ge", "Ge", "Ge", "Ge", "Ge", "Ge", "Ge", "Ge", "Ge", "Ge", "Ge", "Ge", "Ge", "Ge", "Ge", "Ge", "Ge", "Ge", "Ge", "Ge", "Ge", "Ge", "Ge", "Ge", "Ge", "Ge", "Ge", "Ge", "Ge", "Ge", "Ge", "Ge", "Ge", "Ge", "Ge", "Ge", "Ge", "Ge", "Ge", "Ge", "Ge", "Ge", "Ge", "Ge", "Ge", "Ge", "Ge", "Ge", "S", "S", "S", "S", "S", "S", "S", "S", "S", "S", "S", "S", "Ta", "Ta", "Ta", "Ta", "Ta", "Ta", "Ta", "Ta", "Ta", "Ta", "Ta", "Ta", "S", "S", "S", "S", "S", "S", "S", "S", "S", "S", "S", "S", "S", "S", "S", "S", "S", "S", "S", "S", "S", "S", "S", "S", "Ta", "Ta", "Ta", "Ta", "Ta", "Ta", "Ta", "Ta", "Ta", "Ta", "Ta", "Ta", "S", "S", "S", "S", "S", "S", "S", "S", "S", "S", "S", "S", "S", "S", "S", "S", "S", "S", "S", "S", "S", "S", "S", "S", "Ta", "Ta", "Ta", "Ta", "Ta", "Ta", "Ta", "Ta", "Ta", "Ta", "Ta", "Ta", "S", "S", "S", "S", "S", "S", "S", "S", "S", "S", "S", "S"], "cartesian_positions_angstrom": [[-4.011, 2.091, -17.753], [-5.758, 4.948, -17.666], [-2.264, 4.949, -17.664], [-7.492, 2.128, -17.519], [-0.53, 2.128, -17.517], [-9.135, 4.988, -17.309], [-18.954, 4.988, -17.306], [-10.764, 2.131, -17.16], [-17.326, 2.131, -17.158], [-12.4, 4.988, -17.074], [-15.69, 4.989, -17.073], [-14.045, 2.13, -17.05], [-4.011, 3.995, -16.24], [-5.686, 1.214, -16.179], [-2.337, 1.215, -16.178], [-7.328, 4.019, -15.995], [-0.696, 4.019, -15.993], [-8.96, 1.216, -15.765], [-19.128, 1.216, -15.762], [-10.647, 4.034, -15.629], [-17.441, 4.034, -15.627], [-14.044, 4.035, -15.519], [-12.345, 1.215, -15.522], [-15.744, 1.215, -15.521], [-4.012, 2.121, -14.654], [-5.601, 5.028, -14.613], [-2.422, 5.029, -14.612], [-7.121, 2.156, -14.382], [-0.902, 2.156, -14.379], [-8.828, 4.971, -14.226], [-19.261, 4.972, -14.223], [-10.523, 2.122, -14.073], [-17.565, 2.122, -14.071], [-12.295, 4.959, -14.017], [-15.793, 4.959, -14.016], [-14.044, 2.122, -13.968], [-4.011, 4.331, -12.539], [-6.108, 2.884, -12.241], [-1.914, 2.886, -12.239], [-8.151, 4.24, -12.052], [-19.937, 4.241, -12.051], [-10.13, 2.857, -11.906], [-17.958, 2.857, -11.905], [-12.09, 4.248, -11.826], [-15.998, 4.247, -11.825], [-14.044, 2.855, -11.797], [-4.011, 5.6, -10.259], [-6.017, 1.415, -10.187], [-2.006, 1.415, -10.186], [-8.03, 5.686, -10.064], [-20.059, 5.686, -10.063], [-10.029, 1.391, -9.97], [-18.06, 1.391, -9.969], [-12.038, 0.042, -9.916], [-16.051, 0.042, -9.915], [-14.044, 1.383, -9.894], [-4.012, 4.313, -8.114], [-5.987, 2.813, -8.105], [-2.037, 2.814, -8.105], [-7.989, 4.252, -8.051], [-0.035, 4.252, -8.05], [-10.0, 2.854, -8.008], [-18.091, 2.854, -8.008], [-14.045, 2.87, -7.974], [-12.019, 4.232, -7.986], [-16.071, 4.231, -7.985], [-14.047, 1.419, -6.02], [-10.033, 1.419, -6.02], [-6.02, 1.419, -6.02], [-2.007, 1.419, -6.02], [-18.06, 1.419, -6.02], [-12.04, 0.0, -6.02], [-8.027, 0.0, -6.02], [-4.013, 0.0, -6.02], [0.0, 0.0, -6.02], [-16.053, 0.0, -6.02], [-12.04, 4.257, -4.013], [-8.027, 4.257, -4.013], [-4.013, 4.257, -4.013], [0.0, 4.257, -4.013], [-16.053, 4.257, -4.013], [-10.033, 2.838, -4.013], [-6.02, 2.838, -4.013], [-2.007, 2.838, -4.013], [-18.06, 2.838, -4.013], [-14.047, 2.838, -4.013], [-10.033, 1.419, -2.007], [-6.02, 1.419, -2.007], [-2.007, 1.419, -2.007], [-18.06, 1.419, -2.007], [-14.047, 1.419, -2.007], [-8.027, 0.0, -2.007], [-4.013, 0.0, -2.007], [0.0, 0.0, -2.007], [-16.053, 0.0, -2.007], [-12.04, 0.0, -2.007], [-8.027, 4.257, 0.0], [-4.013, 4.257, 0.0], [0.0, 4.257, 0.0], [-16.053, 4.257, 0.0], [-12.04, 4.257, 0.0], [-6.02, 2.838, 0.0], [-2.007, 2.838, 0.0], [-18.06, 2.838, 0.0], [-14.047, 2.838, 0.0], [-10.033, 2.838, 0.0], [-6.02, 1.419, 2.007], [-2.007, 1.419, 2.007], [-18.06, 1.419, 2.007], [-14.047, 1.419, 2.007], [-10.033, 1.419, 2.007], [-4.013, 0.0, 2.007], [0.0, 0.0, 2.007], [-16.053, 0.0, 2.007], [-12.04, 0.0, 2.007], [-8.027, 0.0, 2.007], [-4.013, 4.257, 4.013], [0.0, 4.257, 4.013], [-16.053, 4.257, 4.013], [-12.04, 4.257, 4.013], [-8.027, 4.257, 4.013], [-2.007, 2.838, 4.013], [-18.06, 2.838, 4.013], [-14.047, 2.838, 4.013], [-10.033, 2.838, 4.013], [-6.02, 2.838, 4.013], [-2.007, 1.419, 6.02], [-18.06, 1.419, 6.02], [-14.047, 1.419, 6.02], [-10.033, 1.419, 6.02], [-6.02, 1.419, 6.02], [0.0, 0.0, 6.02], [-16.053, 0.0, 6.02], [-12.04, 0.0, 6.02], [-8.027, 0.0, 6.02], [-4.013, 0.0, 6.02], [-2.006, 2.872, 7.976], [-20.046, 4.233, 7.986], [-4.032, 4.233, 7.986], [-18.027, 2.853, 8.011], [-6.05, 2.852, 8.012], [-16.016, 4.248, 8.048], [-8.061, 4.248, 8.049], [-14.011, 2.812, 8.112], [-10.066, 2.811, 8.112], [-12.038, 4.316, 8.13], [-2.005, 1.389, 9.901], [0.001, 0.045, 9.913], [-4.011, 0.046, 9.914], [-18.058, 1.394, 9.98], [-6.018, 1.394, 9.981], [-16.057, 5.684, 10.056], [-8.019, 5.683, 10.057], [-14.055, 1.411, 10.201], [-10.021, 1.412, 10.202], [-12.038, 5.601, 10.295], [-2.004, 2.866, 11.803], [-0.051, 4.259, 11.828], [-3.956, 4.26, 11.829], [-18.161, 2.862, 11.917], [-5.912, 2.862, 11.918], [-16.174, 4.23, 12.031], [-7.899, 4.23, 12.032], [-14.156, 2.856, 12.257], [-9.916, 2.854, 12.259], [-12.036, 4.264, 12.535], [-0.238, 5.012, 13.995], [-3.767, 5.012, 13.995], [-2.003, 2.174, 14.003], [-18.575, 2.171, 14.105], [-5.497, 2.17, 14.105], [-16.806, 5.016, 14.197], [-7.266, 5.016, 14.198], [-15.189, 2.14, 14.392], [-8.882, 2.14, 14.393], [-13.579, 5.014, 14.603], [-10.49, 5.014, 14.603], [-12.035, 2.178, 14.665], [-2.002, 0.241, 15.497], [-0.3, 3.101, 15.552], [-3.705, 3.101, 15.552], [-18.668, 0.242, 15.613], [-5.404, 0.242, 15.614], [-16.985, 3.12, 15.771], [-7.086, 3.12, 15.772], [-15.34, 0.275, 15.986], [-8.73, 0.276, 15.987], [-13.704, 3.132, 16.176], [-10.367, 3.132, 16.177], [-12.035, 0.302, 16.266], [-2.002, 2.146, 17.054], [-0.355, 5.007, 17.081], [-3.649, 5.007, 17.081], [-18.777, 2.15, 17.16], [-5.294, 2.15, 17.161], [-17.157, 5.006, 17.32], [-6.914, 5.006, 17.322], [-15.509, 2.182, 17.5], [-8.562, 2.183, 17.501], [-13.788, 5.05, 17.694], [-10.282, 5.05, 17.694], [-12.035, 2.245, 17.745], [-5.349, 4.097, 20.706], [-3.673, 1.255, 20.692], [-8.69, 4.106, 20.75], [-7.021, 1.264, 20.726], [-12.03, 4.115, 20.775], [-10.358, 1.273, 20.766], [-15.369, 4.106, 20.751], [-13.702, 1.273, 20.767], [-18.71, 4.097, 20.707], [-17.038, 1.264, 20.726], [-1.996, 4.091, 20.688], [-0.319, 1.255, 20.692], [-7.005, 3.158, 22.285], [-5.337, 0.318, 22.264], [-10.354, 3.167, 22.323], [-8.678, 0.327, 22.306], [-13.704, 3.167, 22.324], [-12.029, 0.336, 22.329], [-17.054, 3.158, 22.286], [-15.382, 0.327, 22.307], [-0.324, 3.152, 22.25], [-18.722, 0.318, 22.264], [-3.668, 3.152, 22.25], [-1.996, 0.314, 22.245], [-5.323, 4.1, 23.824], [-3.658, 1.259, 23.81], [-8.666, 4.103, 23.86], [-6.991, 1.263, 23.843], [-12.029, 4.108, 23.879], [-10.345, 1.267, 23.874], [-15.393, 4.103, 23.861], [-13.714, 1.267, 23.875], [-18.736, 4.1, 23.825], [-17.068, 1.263, 23.844], [-1.996, 4.096, 23.804], [-0.334, 1.259, 23.81], [-5.313, 2.186, 27.14], [-3.65, 5.025, 27.16], [-8.656, 2.184, 27.094], [-6.981, 5.022, 27.118], [-12.024, 2.178, 27.071], [-10.337, 5.018, 27.079], [-15.392, 2.184, 27.095], [-13.711, 5.018, 27.079], [-18.735, 2.186, 27.14], [-17.067, 5.022, 27.118], [-1.991, 2.189, 27.166], [-0.331, 5.025, 27.16], [-6.998, 3.125, 28.675], [-5.33, 0.293, 28.701], [-10.349, 3.115, 28.628], [-8.671, 0.286, 28.647], [-13.699, 3.115, 28.628], [-12.024, 0.276, 28.622], [-17.05, 3.125, 28.675], [-15.376, 0.286, 28.647], [-0.318, 3.131, 28.72], [-18.718, 0.293, 28.702], [-3.663, 3.131, 28.72], [-1.991, 0.298, 28.727], [-5.346, 2.188, 30.26], [-3.669, 5.03, 30.276], [-8.685, 2.179, 30.205], [-7.017, 5.021, 30.232], [-12.024, 2.17, 30.176], [-10.352, 5.012, 30.183], [-15.362, 2.179, 30.205], [-13.695, 5.011, 30.183], [-18.702, 2.188, 30.26], [-17.03, 5.021, 30.232], [-1.991, 2.196, 30.283], [-0.312, 5.03, 30.277]]}}, {"contact_face": "(0001)", "contact_strains_percent": [-1.8, -3.8], "area_angstrom2": 91.1, "formula": "Ge104S80Ta40", "electron_barrier_eV": 0.13, "hole_barrier_eV": 0.52, "interface_energy_J_per_m2": 0.77, "k_mesh": [6, 2, 1], "largest_force_eV_per_angstrom": 0.108, "relaxation_settled": true, "thickest_mixed_layer_angstrom": 0.0, "contact_atoms": 120, "contact_atoms_over_3.6_angstrom_from_the_semiconductors": 100, "structure_from_the_learned_potential": {"lattice_angstrom": [[0.0, 5.676, 0.0], [-16.053, 0.0, 0.0], [-6.877, -1.06, 51.221]], "species": ["S", "S", "S", "S", "S", "S", "S", "S", "S", "S", "Ta", "Ta", "Ta", "Ta", "Ta", "Ta", "Ta", "Ta", "Ta", "Ta", "S", "S", "S", "S", "S", "S", "S", "S", "S", "S", "Ge", "Ge", "Ge", "Ge", "Ge", "Ge", "Ge", "Ge", "Ge", "Ge", "Ge", "Ge", "Ge", "Ge", "Ge", "Ge", "Ge", "Ge", "Ge", "Ge", "Ge", "Ge", "Ge", "Ge", "Ge", "Ge", "Ge", "Ge", "Ge", "Ge", "Ge", "Ge", "Ge", "Ge", "Ge", "Ge", "Ge", "Ge", "Ge", "Ge", "Ge", "Ge", "Ge", "Ge", "Ge", "Ge", "Ge", "Ge", "Ge", "Ge", "Ge", "Ge", "Ge", "Ge", "Ge", "Ge", "Ge", "Ge", "Ge", "Ge", "Ge", "Ge", "Ge", "Ge", "Ge", "Ge", "Ge", "Ge", "Ge", "Ge", "Ge", "Ge", "Ge", "Ge", "Ge", "Ge", "Ge", "Ge", "Ge", "Ge", "Ge", "Ge", "Ge", "Ge", "Ge", "Ge", "Ge", "Ge", "Ge", "Ge", "Ge", "Ge", "Ge", "Ge", "Ge", "Ge", "Ge", "Ge", "Ge", "Ge", "Ge", "Ge", "Ge", "Ge", "S", "S", "S", "S", "S", "S", "S", "S", "S", "S", "Ta", "Ta", "Ta", "Ta", "Ta", "Ta", "Ta", "Ta", "Ta", "Ta", "S", "S", "S", "S", "S", "S", "S", "S", "S", "S", "S", "S", "S", "S", "S", "S", "S", "S", "S", "S", "Ta", "Ta", "Ta", "Ta", "Ta", "Ta", "Ta", "Ta", "Ta", "Ta", "S", "S", "S", "S", "S", "S", "S", "S", "S", "S", "S", "S", "S", "S", "S", "S", "S", "S", "S", "S", "Ta", "Ta", "Ta", "Ta", "Ta", "Ta", "Ta", "Ta", "Ta", "Ta", "S", "S", "S", "S", "S", "S", "S", "S", "S", "S"], "cartesian_positions_angstrom": [[-8.011, 2.13, -17.746], [-9.705, 4.974, -17.671], [-6.316, 4.974, -17.679], [-11.348, 2.155, -17.514], [-4.667, 2.155, -17.523], [-12.922, 5.023, -17.344], [-3.092, 5.025, -17.351], [-14.48, 2.17, -17.23], [-1.533, 2.17, -17.234], [0.02, 5.031, -17.189], [-8.007, 4.038, -16.202], [-9.601, 1.21, -16.121], [-6.412, 1.21, -16.128], [-11.201, 4.035, -15.948], [-4.813, 4.036, -15.958], [-12.791, 1.218, -15.751], [-3.223, 1.218, -15.757], [-14.409, 4.041, -15.662], [-1.607, 4.042, -15.666], [0.019, 1.228, -15.599], [-8.003, 2.182, -14.6], [-9.512, 5.036, -14.531], [-6.495, 5.038, -14.537], [-11.014, 2.167, -14.355], [-4.996, 2.17, -14.364], [-12.67, 4.983, -14.204], [-3.345, 4.984, -14.208], [-14.329, 2.153, -14.083], [-1.685, 2.154, -14.087], [0.018, 4.979, -14.068], [-8.023, 4.309, -12.436], [-10.09, 2.836, -12.201], [-5.946, 2.837, -12.213], [-3.953, 4.278, -12.022], [-12.078, 4.28, -12.014], [-14.055, 2.86, -11.878], [-1.974, 2.858, -11.882], [-16.042, 4.253, -11.858], [-8.024, 5.614, -10.218], [-6.028, 1.412, -10.15], [-10.017, 1.412, -10.141], [-4.018, 0.02, -10.023], [-12.026, 5.697, -10.016], [-14.033, 1.387, -9.947], [-2.01, 1.386, -9.95], [0.005, 0.041, -9.932], [-8.021, 4.299, -8.093], [-6.052, 2.807, -8.079], [-9.992, 2.809, -8.075], [-4.052, 4.25, -8.028], [-11.993, 4.248, -8.026], [-2.026, 2.858, -8.0], [-14.019, 2.858, -7.998], [0.004, 4.236, -7.991], [-14.047, 1.419, -6.02], [-10.033, 1.419, -6.02], [-6.02, 1.419, -6.02], [-2.007, 1.419, -6.02], [-12.04, 0.0, -6.02], [-8.027, 0.0, -6.02], [-4.013, 0.0, -6.02], [0.0, 0.0, -6.02], [-12.04, 4.257, -4.013], [-8.027, 4.257, -4.013], [-4.013, 4.257, -4.013], [0.0, 4.257, -4.013], [-10.033, 2.838, -4.013], [-6.02, 2.838, -4.013], [-2.007, 2.838, -4.013], [-14.047, 2.838, -4.013], [-10.033, 1.419, -2.007], [-6.02, 1.419, -2.007], [-2.007, 1.419, -2.007], [-14.047, 1.419, -2.007], [-8.027, 0.0, -2.007], [-4.013, 0.0, -2.007], [0.0, 0.0, -2.007], [-12.04, 0.0, -2.007], [-8.027, 4.257, 0.0], [-4.013, 4.257, 0.0], [0.0, 4.257, 0.0], [-12.04, 4.257, 0.0], [-6.02, 2.838, 0.0], [-2.007, 2.838, 0.0], [-14.047, 2.838, 0.0], [-10.033, 2.838, 0.0], [-6.02, 1.419, 2.007], [-2.007, 1.419, 2.007], [-14.047, 1.419, 2.007], [-10.033, 1.419, 2.007], [-4.013, 0.0, 2.007], [0.0, 0.0, 2.007], [-12.04, 0.0, 2.007], [-8.027, 0.0, 2.007], [-4.013, 4.257, 4.013], [0.0, 4.257, 4.013], [-12.04, 4.257, 4.013], [-8.027, 4.257, 4.013], [-2.007, 2.838, 4.013], [-14.047, 2.838, 4.013], [-10.033, 2.838, 4.013], [-6.02, 2.838, 4.013], [-2.007, 1.419, 6.02], [-14.047, 1.419, 6.02], [-10.033, 1.419, 6.02], [-6.02, 1.419, 6.02], [0.0, 0.0, 6.02], [-12.04, 0.0, 6.02], [-8.027, 0.0, 6.02], [-4.013, 0.0, 6.02], [-12.065, 4.236, 8.0], [-8.006, 4.235, 8.0], [-10.036, 2.856, 7.993], [-14.09, 2.844, 8.028], [-5.982, 2.842, 8.029], [-0.039, 4.282, 8.077], [-3.98, 4.283, 8.079], [-2.01, 2.793, 8.092], [-10.04, 1.374, 9.935], [-12.056, 0.031, 9.95], [-8.026, 0.027, 9.953], [-14.063, 1.396, 10.022], [-6.02, 1.395, 10.024], [-0.02, 5.682, 10.141], [-4.009, 5.68, 10.147], [-2.014, 1.481, 10.22], [-10.035, 2.843, 11.861], [-12.02, 4.235, 11.88], [-8.047, 4.234, 11.886], [-14.002, 2.824, 12.015], [-6.071, 2.815, 12.024], [-15.998, 4.256, 12.198], [-4.082, 4.259, 12.215], [-2.011, 2.785, 12.441], [-10.047, 2.12, 14.079], [-11.752, 4.945, 14.092], [-8.342, 4.945, 14.098], [-13.413, 2.114, 14.211], [-6.684, 2.113, 14.22], [-15.069, 4.927, 14.363], [-5.033, 4.927, 14.376], [-0.515, 2.056, 14.538], [-3.536, 2.054, 14.545], [-2.026, 4.909, 14.606], [-10.05, 0.193, 15.606], [-11.676, 3.054, 15.669], [-8.425, 3.054, 15.674], [-13.294, 0.202, 15.755], [-6.808, 0.202, 15.766], [-14.883, 3.058, 15.954], [-5.218, 3.056, 15.966], [-0.431, 0.207, 16.127], [-3.615, 0.206, 16.136], [-2.024, 3.051, 16.207], [-10.053, 2.066, 17.198], [-11.605, 4.927, 17.235], [-8.501, 4.927, 17.241], [-13.161, 2.072, 17.35], [-6.943, 2.072, 17.36], [-14.734, 4.941, 17.518], [-5.366, 4.94, 17.528], [-0.325, 2.119, 17.677], [-3.716, 2.119, 17.685], [-2.019, 4.961, 17.752], [-11.681, 1.091, 20.776], [-10.07, 3.928, 20.773], [-14.895, 1.097, 20.81], [-13.289, 3.931, 20.791], [-2.045, 1.105, 20.832], [-0.444, 3.94, 20.826], [-5.248, 1.098, 20.814], [-3.647, 3.941, 20.828], [-8.459, 1.091, 20.779], [-6.852, 3.932, 20.795], [-13.281, 0.139, 22.376], [-11.676, 2.975, 22.363], [-0.44, 0.144, 22.409], [-14.886, 2.979, 22.394], [-3.653, 0.144, 22.412], [-2.047, 2.983, 22.416], [-6.865, 0.139, 22.381], [-5.259, 2.979, 22.398], [-10.072, 0.137, 22.358], [-8.469, 2.975, 22.366], [-11.668, 1.095, 23.946], [-10.072, 3.933, 23.943], [-14.873, 1.095, 23.975], [-13.268, 3.933, 23.958], [-2.044, 1.095, 23.995], [-0.43, 3.933, 23.988], [-5.269, 1.094, 23.98], [-3.659, 3.933, 23.991], [-8.475, 1.095, 23.949], [-6.875, 3.932, 23.964], [-11.67, 4.917, 27.253], [-10.064, 2.079, 27.269], [-14.896, 4.916, 27.237], [-13.281, 2.079, 27.24], [-2.067, 4.916, 27.26], [-0.457, 2.078, 27.245], [-5.27, 4.916, 27.288], [-3.671, 2.078, 27.276], [-8.463, 4.916, 27.284], [-6.866, 2.078, 27.291], [-13.287, 0.192, 28.82], [-11.681, 3.032, 28.833], [-0.447, 0.192, 28.824], [-14.894, 3.028, 28.817], [-3.659, 0.196, 28.859], [-2.053, 3.032, 28.84], [-6.867, 0.198, 28.875], [-5.264, 3.036, 28.872], [-10.075, 0.197, 28.852], [-8.471, 3.036, 28.867], [-11.689, 4.918, 30.417], [-10.085, 2.084, 30.436], [-14.89, 4.911, 30.399], [-13.289, 2.076, 30.403], [-2.041, 4.919, 30.424], [-0.438, 2.076, 30.407], [-5.255, 4.925, 30.456], [-3.646, 2.085, 30.443], [-8.478, 4.924, 30.452], [-6.867, 2.087, 30.46]]}, "structure_relaxed_in_r2scan": {"lattice_angstrom": [[0.0, 5.676, 0.0], [-16.053, 0.0, 0.0], [-6.882, -1.036, 51.153]], "species": ["S", "S", "S", "S", "S", "S", "S", "S", "S", "S", "Ta", "Ta", "Ta", "Ta", "Ta", "Ta", "Ta", "Ta", "Ta", "Ta", "S", "S", "S", "S", "S", "S", "S", "S", "S", "S", "Ge", "Ge", "Ge", "Ge", "Ge", "Ge", "Ge", "Ge", "Ge", "Ge", "Ge", "Ge", "Ge", "Ge", "Ge", "Ge", "Ge", "Ge", "Ge", "Ge", "Ge", "Ge", "Ge", "Ge", "Ge", "Ge", "Ge", "Ge", "Ge", "Ge", "Ge", "Ge", "Ge", "Ge", "Ge", "Ge", "Ge", "Ge", "Ge", "Ge", "Ge", "Ge", "Ge", "Ge", "Ge", "Ge", "Ge", "Ge", "Ge", "Ge", "Ge", "Ge", "Ge", "Ge", "Ge", "Ge", "Ge", "Ge", "Ge", "Ge", "Ge", "Ge", "Ge", "Ge", "Ge", "Ge", "Ge", "Ge", "Ge", "Ge", "Ge", "Ge", "Ge", "Ge", "Ge", "Ge", "Ge", "Ge", "Ge", "Ge", "Ge", "Ge", "Ge", "Ge", "Ge", "Ge", "Ge", "Ge", "Ge", "Ge", "Ge", "Ge", "Ge", "Ge", "Ge", "Ge", "Ge", "Ge", "Ge", "Ge", "Ge", "Ge", "Ge", "Ge", "S", "S", "S", "S", "S", "S", "S", "S", "S", "S", "Ta", "Ta", "Ta", "Ta", "Ta", "Ta", "Ta", "Ta", "Ta", "Ta", "S", "S", "S", "S", "S", "S", "S", "S", "S", "S", "S", "S", "S", "S", "S", "S", "S", "S", "S", "S", "Ta", "Ta", "Ta", "Ta", "Ta", "Ta", "Ta", "Ta", "Ta", "Ta", "S", "S", "S", "S", "S", "S", "S", "S", "S", "S", "S", "S", "S", "S", "S", "S", "S", "S", "S", "S", "Ta", "Ta", "Ta", "Ta", "Ta", "Ta", "Ta", "Ta", "Ta", "Ta", "S", "S", "S", "S", "S", "S", "S", "S", "S", "S"], "cartesian_positions_angstrom": [[-8.011, 2.125, -17.742], [-9.714, 4.964, -17.658], [-6.304, 4.963, -17.666], [-11.375, 2.14, -17.512], [-4.64, 2.139, -17.524], [-12.942, 5.015, -17.319], [-3.069, 5.014, -17.33], [-14.49, 2.156, -17.2], [-1.519, 2.156, -17.206], [0.022, 5.016, -17.157], [-8.007, 4.033, -16.204], [-9.616, 1.217, -16.132], [-6.396, 1.216, -16.142], [-11.219, 4.017, -15.95], [-4.794, 4.019, -15.964], [-12.798, 1.218, -15.72], [-3.215, 1.217, -15.732], [-14.408, 4.028, -15.619], [-1.607, 4.028, -15.624], [0.018, 1.214, -15.558], [-8.003, 2.157, -14.611], [-9.551, 5.049, -14.55], [-6.46, 5.048, -14.559], [-11.015, 2.168, -14.323], [-4.996, 2.169, -14.339], [-12.674, 4.976, -14.168], [-3.344, 4.978, -14.176], [-14.333, 2.134, -14.033], [-1.688, 2.134, -14.038], [0.016, 4.963, -14.025], [-8.023, 4.354, -12.452], [-10.075, 2.879, -12.17], [-5.967, 2.874, -12.189], [-3.939, 4.245, -11.997], [-12.103, 4.246, -11.986], [-14.081, 2.867, -11.851], [-1.96, 2.867, -11.857], [-16.047, 4.25, -11.822], [-8.026, 5.612, -10.206], [-6.032, 1.419, -10.144], [-10.016, 1.419, -10.136], [-4.021, 0.022, -10.031], [-12.026, 5.701, -10.025], [-14.033, 1.386, -9.94], [-2.016, 1.387, -9.944], [0.002, 0.052, -9.92], [-8.024, 4.308, -8.087], [-6.052, 2.822, -8.082], [-9.997, 2.825, -8.079], [-4.048, 4.249, -8.037], [-12.002, 4.25, -8.034], [-2.029, 2.864, -7.999], [-14.022, 2.865, -7.997], [0.001, 4.231, -7.991], [-14.047, 1.419, -6.02], [-10.033, 1.419, -6.02], [-6.02, 1.419, -6.02], [-2.007, 1.419, -6.02], [-12.04, 0.0, -6.02], [-8.027, 0.0, -6.02], [-4.013, 0.0, -6.02], [0.0, 0.0, -6.02], [-12.04, 4.257, -4.013], [-8.027, 4.257, -4.013], [-4.013, 4.257, -4.013], [0.0, 4.257, -4.013], [-10.033, 2.838, -4.013], [-6.02, 2.838, -4.013], [-2.007, 2.838, -4.013], [-14.047, 2.838, -4.013], [-10.033, 1.419, -2.007], [-6.02, 1.419, -2.007], [-2.007, 1.419, -2.007], [-14.047, 1.419, -2.007], [-8.027, 0.0, -2.007], [-4.013, 0.0, -2.007], [0.0, 0.0, -2.007], [-12.04, 0.0, -2.007], [-8.027, 4.257, 0.0], [-4.013, 4.257, 0.0], [0.0, 4.257, 0.0], [-12.04, 4.257, 0.0], [-6.02, 2.838, 0.0], [-2.007, 2.838, 0.0], [-14.047, 2.838, 0.0], [-10.033, 2.838, 0.0], [-6.02, 1.419, 2.007], [-2.007, 1.419, 2.007], [-14.047, 1.419, 2.007], [-10.033, 1.419, 2.007], [-4.013, 0.0, 2.007], [0.0, 0.0, 2.007], [-12.04, 0.0, 2.007], [-8.027, 0.0, 2.007], [-4.013, 4.257, 4.013], [0.0, 4.257, 4.013], [-12.04, 4.257, 4.013], [-8.027, 4.257, 4.013], [-2.007, 2.838, 4.013], [-14.047, 2.838, 4.013], [-10.033, 2.838, 4.013], [-6.02, 2.838, 4.013], [-2.007, 1.419, 6.02], [-14.047, 1.419, 6.02], [-10.033, 1.419, 6.02], [-6.02, 1.419, 6.02], [0.0, 0.0, 6.02], [-12.04, 0.0, 6.02], [-8.027, 0.0, 6.02], [-4.013, 0.0, 6.02], [-12.065, 4.23, 7.998], [-8.004, 4.231, 8.0], [-10.034, 2.863, 7.992], [-14.084, 2.845, 8.036], [-5.985, 2.845, 8.039], [-0.036, 4.27, 8.081], [-3.981, 4.273, 8.084], [-2.009, 2.786, 8.089], [-10.036, 1.367, 9.923], [-12.054, 0.033, 9.943], [-8.017, 0.032, 9.947], [-14.061, 1.395, 10.028], [-6.011, 1.397, 10.035], [-0.018, 5.676, 10.139], [-4.001, 5.674, 10.147], [-2.007, 1.484, 10.21], [-10.039, 2.843, 11.827], [-12.004, 4.228, 11.856], [-8.073, 4.227, 11.861], [-13.983, 2.85, 11.991], [-6.093, 2.849, 12.002], [-16.012, 4.216, 12.176], [-4.064, 4.222, 12.196], [-2.009, 2.739, 12.46], [-10.047, 2.13, 14.032], [-11.752, 4.96, 14.04], [-8.342, 4.96, 14.045], [-13.412, 2.117, 14.175], [-6.686, 2.116, 14.185], [-15.07, 4.925, 14.335], [-5.033, 4.924, 14.351], [-0.481, 2.044, 14.564], [-3.57, 2.046, 14.574], [-2.028, 4.934, 14.626], [-10.049, 0.204, 15.565], [-11.676, 3.065, 15.626], [-8.423, 3.066, 15.631], [-13.286, 0.199, 15.728], [-6.816, 0.2, 15.741], [-14.865, 3.076, 15.961], [-5.237, 3.074, 15.977], [-0.416, 0.202, 16.146], [-3.634, 0.201, 16.157], [-2.025, 3.058, 16.22], [-10.052, 2.078, 17.164], [-11.593, 4.937, 17.208], [-8.512, 4.936, 17.214], [-13.141, 2.078, 17.328], [-6.964, 2.079, 17.34], [-14.708, 4.954, 17.523], [-5.393, 4.954, 17.536], [-0.314, 2.128, 17.674], [-3.729, 2.129, 17.683], [-2.02, 4.967, 17.757], [-11.679, 1.091, 20.781], [-10.07, 3.927, 20.776], [-14.891, 1.098, 20.81], [-13.288, 3.932, 20.794], [-2.044, 1.105, 20.83], [-0.44, 3.941, 20.824], [-5.251, 1.098, 20.812], [-3.648, 3.941, 20.825], [-8.461, 1.09, 20.782], [-6.854, 3.931, 20.795], [-13.277, 0.142, 22.372], [-11.674, 2.976, 22.359], [-0.438, 0.15, 22.403], [-14.883, 2.982, 22.39], [-3.65, 0.15, 22.404], [-2.044, 2.989, 22.407], [-6.864, 0.141, 22.374], [-5.258, 2.981, 22.392], [-10.07, 0.136, 22.355], [-8.467, 2.976, 22.361], [-11.668, 1.096, 23.943], [-10.071, 3.933, 23.939], [-14.874, 1.096, 23.968], [-13.269, 3.934, 23.954], [-2.044, 1.1, 23.984], [-0.431, 3.936, 23.979], [-5.268, 1.096, 23.97], [-3.658, 3.936, 23.98], [-8.474, 1.095, 23.945], [-6.873, 3.933, 23.956], [-11.668, 4.919, 27.249], [-10.063, 2.082, 27.262], [-14.893, 4.914, 27.236], [-13.279, 2.078, 27.24], [-2.063, 4.918, 27.253], [-0.453, 2.078, 27.242], [-5.268, 4.919, 27.278], [-3.668, 2.081, 27.268], [-8.462, 4.92, 27.275], [-6.865, 2.082, 27.281], [-13.286, 0.189, 28.815], [-11.678, 3.034, 28.827], [-0.445, 0.189, 28.818], [-14.892, 3.025, 28.813], [-3.66, 0.198, 28.85], [-2.053, 3.033, 28.832], [-6.866, 0.203, 28.865], [-5.262, 3.038, 28.862], [-10.072, 0.199, 28.844], [-8.469, 3.039, 28.859], [-11.685, 4.916, 30.406], [-10.083, 2.083, 30.423], [-14.892, 4.908, 30.39], [-13.287, 2.073, 30.394], [-2.046, 4.916, 30.411], [-0.443, 2.073, 30.397], [-5.258, 4.923, 30.44], [-3.65, 2.083, 30.427], [-8.476, 4.924, 30.437], [-6.867, 2.087, 30.444]]}}], "notes_on_the_results": {"notes": ["at electron barriers under 0.28 eV the Fermi level is inside r²SCAN's own conduction band, whose electrons may hold the barrier up", "at hole barriers under 0.02 eV the Fermi level is inside r²SCAN's own valence band, whose holes may hold the barrier up", "the search could add or remove atoms at the chemical potentials given, as if from a reservoir, and the interface energy includes what that gained; had the two crystals been their only source, with pure elements left over, the same cells would give 0.73 J/m², or less if those elements reacted in turn"]}, "run_times": ["structure search with the learned potential PET-MAD, 3 runs (224 to 276 atoms): 907 to 1,105 s each on 16 vCPUs (AMD EPYC).", "r²SCAN relaxation in our DFT code, 3 runs (224 to 276 atoms): 155 to 574 s each on 60 vCPUs (Intel Xeon).", "r²SCAN single point in our DFT code (276 atoms): 1,298 s on 60 vCPUs (Intel Xeon).", "r²SCAN single point in our DFT code, 2 runs (224 to 274 atoms): 406 to 537 s each on 60 vCPUs (AMD EPYC, Intel Xeon)."]}